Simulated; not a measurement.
{"formula": "Nb3Ge2", "space_group": "P4/mbm", "property": "Bader charges", "method": {"name": "r²SCAN, with Bader's analysis of the density", "program": "our DFT code", "known_error": "In our tests on over 100 crystals, our DFT code's and VASP's mean charges of an element differed by 0.01 e in the median, and by about 0.3 e at most, in perchlorates, where our DFT code's match a calculation with all the electrons."}, "notes": ["Sites are numbered by element in the order of the structure's list, and are given only where an element's atoms differ by 0.05 e or more.", "A Bader charge is not an oxidation state: in a salt it's usually smaller, and in an alloy it also counts how the atoms share the space.", "Our own script averages the atoms' charges, and gives any maximum of the density on a bond between two like atoms of a non-metal or metalloid to those atoms.", "Electrons between the atoms, as in an electride, count as an atom's unless the density has a maximum there."], "structure": {"cell": {"a": 6.85, "c": 3.566}, "sites": [["Nb", "2a", 0, 0, 0], ["Nb", "4h", 0.1685, 0.6685, 0.5], ["Ge", "4g", 0.3673, 0.8673, 0]], "relaxed_in": "r²SCAN", "starting_structure": "a calculated one from the Open Quantum Materials Database"}, "values": {"mean_charges_e": {"Nb": 0.77, "Ge": -1.15}, "charges_of_unlike_sites_e": {"Nb1": 0.63, "Nb2": 0.84}, "mean_basin_volumes_Å3": {"Nb": 16.0, "Ge": 17.9}}, "ground_state": {"method": "r²SCAN", "program": "our DFT code", "energy_above_hull_meV_per_atom": 42, "magnetic_order": "none"}, "run_times": {"this_property": ["Our DFT code, r²SCAN single point with Bader charges (10 atoms, 504 k-points): 30 s on 4 vCPUs (AMD EPYC)."]}}